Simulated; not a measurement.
{"formula": "Ca(BF4)3", "space_group": "P6_3/m", "property": "magnetic ground state among collinear orders", "method": {"name": "r²SCAN", "program": "dft", "known_error": "On oxides and halides that come out as metals without a U in our tests, it told rightly whether a magnet has a net moment or is an antiferromagnet in 25 of 44, and gave moments to 32 of 38 that have no magnetic order. Its competing phases and elements may have used any of our builds. Put on one zero, their energies agreed within 0.13 meV per atom in nine of ten, but about one magnetic run in fifty ended in another state."}, "notes": ["The moments are spins alone, and a site's is that within a sphere whose radius is about 0.4 of its atom's shortest bond.", "A label such as F2 counts that element's sites, in the structure's order.", "r²SCAN can give a metal moments that are too large, or that the real one lacks, and can choose the wrong order."], "caution": "Some of these results are doubtful; see the notes after them.", "values": {"magnetic_order": "ferromagnetic", "kind_of_order_is_decided_in_this_method": false, "net_moment_μB_per_formula_unit": 1.0, "magnetisation_T": 0.058, "site_moments_μB": {"F2": 0.14, "F3": 0.06}, "spin_polarisation_at_fermi_level_percent": -100, "whole_band_gap_of_the_insulating_spin_eV": 9.98, "list_of_orders": [{"order": "parallel spins", "energy_meV_per_magnetic_atom": 0}, {"order": "weak moments", "energy_meV_per_magnetic_atom": 9.0}, {"order": "no moments", "energy_meV_per_magnetic_atom": 42}]}, "structure": {"cell": {"a": 8.893, "c": 5.846}, "sites": [["Ca", "2c", "1/3", "2/3", 0.25], ["B", "6h", 0.392, 0.0967, 0.25], ["F", "6h", 0.0285, 0.4712, 0.25], ["F", "6h", 0.2138, 0.0228, 0.25], ["F", "12i", 0.2024, 0.7433, 0.5545]], "relaxed_in": "r²SCAN", "starting_structure": "a calculated one from the Alexandria database"}, "ground_state": {"method": "r²SCAN", "program": "dft", "energy_above_hull_meV_per_atom": 59}, "notes_on_the_results": {"notes": ["By their coarse meshes of k-points, the list's energies can be several meV off.", "The polarisation is averaged over about 0.1 eV, and is negative since it favours the minority spin.", "The crystal's relaxation moved far from the starting structure.", "The magnetic order is undecided, since a rougher run with opposed spins, which are slight within the atomic spheres, ended near or below parallel spins and wasn't followed up. The values are for the lowest of the other states.", "No state is clearly lower than this one, of those found from eight collinear starts. The list's distances and energies, per magnetic atom, are from rougher runs with fewer k-points, on the structure relaxed from parallel spins. With the two compared states relaxed and with the full k-points, the best other state, which has no moments, lies 37 meV per magnetic atom higher. One rougher run, whose opposed spins are slight within the atomic spheres, ended 0.7 meV per magnetic atom above parallel spins, and isn't counted among the other states. So parallel spins may lead by less or not at all. The atoms that count as magnetic here are 1/4 of the F.", "The ground state's Fermi level lies less than 0.1 eV below a gap of about 9.7 eV, with 2 holes between them for every 32 atoms. It is a half-metal, with its gap in the majority spin. The crystal's carriers and moments are those of holes in its anions' p bands. A functional without exact exchange spreads such holes too far, and so can a hybrid on the same symmetric structure. A real crystal would probably trap them, on single anions or in bonds between two, and not be a magnetic metal."]}}